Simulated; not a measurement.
{"formula": "HgCd2O3", "space_group": "Imm2", "property": "Seebeck coefficient against doping and temperature", "of": {"carriers": "electrons"}, "method": {"name": "Boltzmann equation at a constant relaxation time, on HSE06's bands with spin–orbit coupling", "program": "The DFT code and BoltzTraP2 26.3.1", "known_error": "In our tests on five undoped semimetals at 300 K, it had the wrong sign in two, and missed the measured coefficients by 8 to 79 μV/K, while it gave another, Fe₂VAl, a false gap of about 1 eV. In later tests with the DFT code on ScAs and WSi₂, whose bands overlap by over 1 eV, it had the right signs, and missed their small coefficients by up to 7 μV/K. In our tests on 16 doped crystals with gaps under 1 eV in r²SCAN, it missed 66 measured coefficients by 20 μV/K in the median, and nine in ten by under 70. Our tests had bands that were fitted to HSE06's levels at fewer k-points."}, "notes": ["The undoped values hang on the gap, and the coefficient above all on the assumption that electrons and holes have the same relaxation time. At 300 K they hold only for a perfect crystal, since a real one's defects can outnumber so few carriers.", "Each mass is that of one parabolic band with as many electrons and the same conductivity or Seebeck coefficient. Those are of the electrons alone, and count the undoped crystal's own among them.", "The values without an axis are for grains of all orientations side by side.", "While one sign of carrier conducts, the coefficient depends on how the relaxation time changes with energy, and not on its length. The second set of values has scattering in proportion to the density of states, which in doped crystals missed measurements by more, nearly always falling short, and sometimes had the wrong sign.", "Doping only moves the Fermi level in the static crystal's bands, which is crude at 10²¹ per cm³. Phonon drag and polarons are left out, and whether the crystal can be so doped or so heated isn't calculated.", "The remaining notes are on the crystal's structure and ground state.", "The ground state's two gaps alone don't show whether spin–orbit coupling has inverted the bands."], "caution": "Some of these results are doubtful; see the notes after them.", "structure": {"cell": {"a": 3.616, "b": 10.871, "c": 5.12}, "sites": [["Hg", "2a", 0, 0, 0], ["Cd", "4d", 0, 0.3329, 0.0072], ["O", "2b", 0, 0.5, 0.7689], ["O", "4d", 0, 0.1714, 0.7496]], "relaxed_in": "r²SCAN", "starting_structure": "a calculated one from the Alexandria database"}, "values": {"net_doping_per_cm3": [1e+18, 1e+19, 1e+20, 1e+21], "seebeck_coefficient_microvolt_per_K": {"300 K": [-178, -63, null, null], "600 K": [-195, -121, -48, null], "900 K": [-136, -141, -71, null]}, "seebeck_coefficient_with_scattering_by_density_of_states_microvolt_per_K": {"300 K": [-117, -19, null, null], "600 K": [-150, -52, -7, null], "900 K": [-108, -76, -13, null]}, "seebeck_coefficient_by_axis_microvolt_per_K": {"a": {"300 K": [-177, -63, null, null], "600 K": [-189, -120, -48, null], "900 K": [-127, -137, -71, null]}, "b": {"300 K": [-177, -63, null, null], "600 K": [-199, -121, -48, null], "900 K": [-144, -143, -71, null]}, "c": {"300 K": [-178, -64, null, null], "600 K": [-196, -122, -48, null], "900 K": [-138, -142, -71, null]}}, "conductivity_over_relaxation_time_1e18_per_ohm_m_s": {"300 K": [0.3, 2.1, null, null], "600 K": [0.48, 2.0, 12, null], "900 K": [1.5, 2.3, 11, null]}, "conductivity_over_relaxation_time_by_axis_1e18_per_ohm_m_s": {"a": {"300 K": [0.3, 2.1, null, null], "600 K": [0.48, 2.0, 11, null], "900 K": [1.5, 2.3, 11, null]}, "b": {"300 K": [0.3, 2.2, null, null], "600 K": [0.48, 2.0, 12, null], "900 K": [1.5, 2.3, 11, null]}, "c": {"300 K": [0.29, 2.1, null, null], "600 K": [0.46, 1.9, 12, null], "900 K": [1.4, 2.2, 11, null]}}, "undoped_seebeck_coefficient_microvolt_per_K": {"300 K": -399, "600 K": -191, "900 K": -133}, "undoped_seebeck_coefficient_with_scattering_by_density_of_states_microvolt_per_K": {"300 K": -401, "600 K": -174, "900 K": -112}, "undoped_seebeck_coefficient_by_axis_microvolt_per_K": {"a": {"300 K": -386, "600 K": -181, "900 K": -122}, "b": {"300 K": -408, "600 K": -200, "900 K": -142}, "c": {"300 K": -404, "600 K": -193, "900 K": -135}}, "undoped_conductivity_over_relaxation_time_1e18_per_ohm_m_s": {"300 K": 0.0096, "600 K": 0.36, "900 K": 1.4}, "undoped_conductivity_over_relaxation_time_by_axis_1e18_per_ohm_m_s": {"a": {"300 K": 0.0098, "600 K": 0.37, "900 K": 1.4}, "b": {"300 K": 0.0097, "600 K": 0.36, "900 K": 1.4}, "c": {"300 K": 0.0092, "600 K": 0.35, "900 K": 1.4}}, "undoped_carriers_of_each_sign_per_cm3": {"300 K": 2.9e+16, "600 K": 1.4e+18, "900 K": 6.9e+18}, "fermi_level_above_the_conduction_band_bottom_eV": {"300 K": [0.03, 0.17, null, null], "600 K": [0.02, 0.15, 0.5, null], "900 K": [0.08, 0.14, 0.48, null]}, "conductivity_mass_in_electron_masses": {"300 K": [0.095, 0.13, null, null], "600 K": [0.12, 0.14, 0.24, null], "900 K": [0.15, 0.16, 0.25, null]}, "seebeck_mass_in_electron_masses": {"300 K": [0.079, 0.1, null, null], "600 K": [0.093, 0.11, 0.17, null], "900 K": [0.11, 0.12, 0.18, null]}, "highest_power_factor_over_relaxation_time_1e10_W_per_m_K2_s": {"300 K": 0.99, "600 K": 2.9, "900 K": 5.8}, "doping_at_that_power_factor_per_cm3": {"300 K": 2e+18, "600 K": 1e+19, "900 K": 6e+19}, "seebeck_coefficient_at_that_power_factor_microvolt_per_K": {"300 K": -131, "600 K": -109, "900 K": -86}, "with_a_coefficient_of_at_least_100_microvolt_per_K": {"highest_power_factor_over_relaxation_time_1e10_W_per_m_K2_s": {"900 K": 5.7}, "doping_at_that_power_factor_per_cm3": {"900 K": 4e+19}, "seebeck_coefficient_at_that_power_factor_microvolt_per_K": {"900 K": -101}}, "gap_of_these_bands_eV": 0.26}, "ground_state": {"method": "r²SCAN", "program": "dft", "energy_above_hull_meV_per_atom": 136, "magnetic_order": "none"}, "notes_on_the_results": {"notes": ["HSE06's levels were calculated at every k-point. A rough fit to them, from r²SCAN's bands, served only to choose the first of those k-points.", "The bands have a gap of 0.26 eV, against a gap of 0.07 eV in r²SCAN with spin–orbit coupling.", "Within 0.3 eV of their bottom, the conduction bands have minima at Γ (one valley).", "The sums count the calculated bands' states within 1.2 eV of the band edges, with BoltzTraP2's limit on the Fermi function's argument (fd._FD_XMAX) set to 60. For the second set, our script finds the mean squared velocity at each energy in bins of 0.005 meV, on up to eight randomly shifted k-meshes.", "BoltzTraP2 interpolated the bands from 240 k-points that symmetry leaves distinct, and misses further points near the edges by about 1 meV. As a check, the sums were repeated with those further points in the interpolation, and on a coarser mesh of the interpolated bands, each time with other random shifts. That changes the given tables of Seebeck coefficients and conductivities by 1% or less, with a coefficient's size taken as at least 86 μV/K and at most 500.", "If the real crystal has a gap, even HSE06 may leave it too narrow or closed, since the structure was relaxed without one, which can move the bonds that set it.", "The undoped crystal's own electrons and holes change the coefficient by 10 μV/K or more up to 10¹⁸ per cm³ at 600 K and up to 10¹⁹ at 900 K, and the second set's often at heavier doping and lower temperature too. Those values hang on the gap, and on giving electrons and holes the same relaxation time.", "A null Seebeck coefficient at one doping is where the Fermi level would lie over 0.5 eV beyond the gap, which wasn't calculated.", "The highest power factor is sought among the dopings of 10¹⁷ to 10²¹ per cm³ that give the coefficient the carriers' own sign, and leave the Fermi level within 0.5 eV of the gap. At 900 K its coefficient is under 100 μV/K in size, so the carriers' own conduction of heat would leave a poor thermoelectric.", "The remaining notes are on the crystal's structure and ground state.", "Another structure of this formula, one from Alexandria in space group R-3m, lies 130 meV per atom below the crystal.", "The ground state's bands, in r²SCAN, touch or overlap only slightly, and that functional can close a real gap."]}, "run_times": {"this_property": ["r²SCAN+SOC single point with band energies, 6 runs (6 atoms, 540 k-points): from 12 s (bands at 4 k-points) to 24 s (bands at 167 k-points) on 16 vCPUs (AMD EPYC), summing to 99 s.", "Gaussian-process model of a hybrid's correction to the bands, 4 runs: 2 to 3 s each on 4 vCPUs (Intel Xeon), summing to 9 s.", "HSE06+SOC single point with band energies, 3 runs (6 atoms, 48 k-points, light settings): from 39 s (bands at 19 k-points) to 52 s (bands at 24 k-points) on 16 vCPUs (AMD EPYC), summing to 2.3 min.", "HSE06+SOC single point with band energies, 2 runs (6 atoms, 48 k-points, light settings): 5.8 min (bands at 150 k-points) and 6.4 min (bands at 149 k-points) on 16 vCPUs (Intel Xeon).", "BoltzTraP2, band interpolation and Boltzmann transport, 3 runs (6 atoms, 14 bands): from 57 s (268 irreducible k-points) to 2.0 min (240 irreducible k-points) on 4 vCPUs (AMD EPYC), summing to 4.2 min.", "BoltzTraP2, band interpolation and search for valleys (6 atoms, 14 bands, 240 irreducible k-points): 28 s on 4 vCPUs (AMD EPYC).", "Together these used 4.6 vCPU-hours."]}}